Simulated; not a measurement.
{"formula": "V3Ir7", "space_group": "C2/m", "property": "relaxed structure and formation energy", "method": {"name": "r²SCAN", "program": "dft", "known_error": "On alloys and other crystals with few anions or none in our tests, it missed measured formation enthalpies by 0.05 eV per atom and volumes by 1.5% on average. Its competing phases and elements may have used any of our builds. Put on one zero, their energies agreed within 0.13 meV per atom in nine of ten, but about one magnetic run in fifty ended in another state."}, "notes": ["A learned potential took the relaxation's first steps, and DFT finished it. No distortion of lower symmetry was looked for, except any that an order of spins or orbitals brings, so the crystal may be unstable against one.", "The values with spin–orbit coupling rest on a further run, with no atom moved. All the others leave it out.", "The hull is built from a list of measured and predicted phases of these elements, in the same method. Most of those were relaxed by a learned potential and then loosely by DFT, which in a few left the potential's cell as it was.", "In our tests the cohesive energies of 22 transition metals missed by 0.4 eV per atom on average, and a compound carries its elements' errors in proportion.", "The states at the Fermi level are averaged over about 0.1 eV.", "A label such as V1 counts that element's sites, in the structure's order.", "The formation energy is relative to bcc V and fcc Ir.", "Our list of phases has no other structure of this formula, so none was compared."], "structure": {"cell": {"a": 13.83, "b": 3.808, "c": 5.379, "beta": 102.57}, "sites": [["V", "2a", 0, 0, 0], ["V", "4i", 0.195, 0, 0.6124], ["Ir", "2c", 0, 0, 0.5], ["Ir", "4i", 0.203, 0, 0.1132], ["Ir", "4i", 0.398, 0, 0.6948], ["Ir", "4i", 0.4004, 0, 0.1983]], "relaxed_in": "r²SCAN", "before_relaxation": {"source": "a calculated one from the Alexandria database", "space_group": "C2/m", "cell": {"a": 13.921, "b": 3.839, "c": 5.417, "beta": 102.46}, "sites": [["V", "2a", 0, 0, 0], ["V", "4i", 0.1954, 0, 0.6116], ["Ir", "2c", 0, 0, 0.5], ["Ir", "4i", 0.2027, 0, 0.1121], ["Ir", "4i", 0.398, 0, 0.6953], ["Ir", "4i", 0.4002, 0, 0.1991]]}}, "values": {"formation_energy_eV_per_atom": -0.517, "energy_above_hull_meV_per_atom": 48, "cohesive_energy_eV_per_atom": 6.9, "band_gap_eV": 0.0, "states_at_fermi_level_per_eV_per_atom": 0.68, "unenhanced_sommerfeld_coefficient_mJ_per_K2_per_mol_of_atoms": 1.61, "density_g_per_cm3": 18.0, "volume_Å3_per_atom": 13.83, "magnetic_order": "none", "formation_energy_with_spin_orbit_eV_per_atom": -0.515, "band_gap_with_spin_orbit_eV": 0.0, "states_at_fermi_level_with_spin_orbit_per_eV_per_atom": 0.69, "dimensions_of_bonding": 3, "is_polar": false, "nearest_neighbours_Å": {"V–Ir": 2.62}, "neighbours": {"V1": "12 Ir (2 at 2.69, 8 at 2.70 and 2 at 2.74 Å) [cuboctahedron]", "V2": "10 Ir at 2.62 to 2.75 Å and 2 V at 2.87 Å [cuboctahedron]", "Ir1": "4 V (2 at 2.63 and 2 at 2.69 Å) and 8 Ir (4 at 2.68 and 4 at 2.71 Å) [cuboctahedron]", "Ir2": "5 V at 2.62 to 2.74 Å and 7 Ir at 2.67 to 2.74 Å [cuboctahedron]", "Ir3": "5 V (2 at 2.66, 2 at 2.70 and 1 at 2.75 Å) and 7 Ir at 2.68 to 2.72 Å [cuboctahedron]", "Ir4": "4 V (2 at 2.64 and 2 at 2.70 Å) and 8 Ir at 2.67 to 2.73 Å [cuboctahedron]"}, "lowest_mixture_of_other_formulas": [{"formula": "VIr3", "space_group": "P6_3/mmc", "share_of_atoms": 0.8, "formation_energy_eV_per_atom": -0.554, "structure_is_from": "the Materials Project"}, {"formula": "VIr", "space_group": "Cmmm", "share_of_atoms": 0.2, "formation_energy_eV_per_atom": -0.605, "structure_is_from": "the Materials Project"}], "energy_above_that_mixture_meV_per_atom": 48}, "notes_on_the_results": {"notes": ["The VIr₃ in the mixture lies 19 meV per atom below a measured form, which is in space group Pm-3m (COD 1538096).", "The relaxed crystal is itself among the listed phases, one from Alexandria.", "No lower state came from starting with parallel or opposed spins."]}, "run_times": {"relaxation_and_ground_state": ["The learned potential PET-OMat, first guess at the structure, which DFT may not use (10 atoms): 9 s on 4 vCPUs (AMD EPYC).", "r²SCAN single point, 3 runs (10 atoms): from 14 s (240 k-points, light settings) to 18 s (72 k-points, spin-polarised) on 4 vCPUs (AMD EPYC), summing to 47 s.", "r²SCAN single point, 9 runs: from 10 s (10 atoms, 240 k-points, spin-polarised, light settings) to 45 s (20 atoms, 144 k-points, spin-polarised, light settings) on 16 vCPUs (AMD EPYC), summing to 3.1 min.", "r²SCAN relaxation, 2 runs (10 atoms): 14 s (280 k-points, 6 steps) and 19 s (675 k-points, 4 steps) on 16 vCPUs (AMD EPYC).", "r²SCAN single point with band energies (10 atoms, 360 k-points, bands at 432 k-points): 16 s on 16 vCPUs (AMD EPYC).", "r²SCAN single point with density of states (10 atoms, 162 k-points, 1,296-point k-mesh for the density of states): 12 s on 16 vCPUs (AMD EPYC).", "r²SCAN+SOC single point with density of states (10 atoms, 162 k-points, 1,296-point k-mesh for the density of states): 53 s on 16 vCPUs (AMD EPYC).", "Together these used 85 vCPU-minutes."]}}